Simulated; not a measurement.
{"formula": "Ti2ON2", "space_group": "P1", "property": "orbital make-up of the electronic states", "method": {"name": "r²SCAN, with Löwdin's projections of the states", "program": "our DFT code", "known_error": "In our tests on 61 crystals, our DFT code and VASP agreed within 0.05 eV on a centre and 1 point on a share nine times in ten, but another choice of orbitals often changes a share by 10 to 60% of itself, and typically moves a centre by 0.1 eV, or by 0.3 for an early metal's d and 0.7 for a metal's p."}, "notes": ["Our DFT code projects the states on free atoms' orbitals, made orthogonal by Löwdin's method, and our own script averages over energy, so counts and shares are approximate.", "A shell's centre is the mean energy of the middle 80% of its filled states, over all its element's atoms, and its marks are the means around their 10% and 90% points. Its count includes its share of the bonds, so a formally empty shell has one too.", "What a shell has below the lowest energy that is counted, as in the 2s bands of N, O and F, is left out, so its count can be short.", "Energies are from the valence-band top, and states are counted down to −12 eV. A shell may have gaps between its marks, so its centre is a mean and needn't be a level. Weight in a distant band can pull a mark far out, and the centre too.", "The shares of the highest filled and the lowest empty state are means over any states that are degenerate with them. Those within 0.3 eV can differ, since a flatter band nearby can outweigh that state.", "The rest of the states lies in shells that aren't named, such as most elements' outer s, or in no orbital, as between the atoms. Most metals' empty p shells aren't projected on, so their neighbours' counts and shares take in part of that weight.", "The remaining notes are on the crystal's structure and ground state.", "The gap in r²SCAN is typically 20 to 30% too narrow, by our tests."], "values": {"filled_shells": {"Ti 3d": {"electrons_per_atom": 2.1, "centre_eV": -3.19, "lower_mark_eV": -5.1, "upper_mark_eV": -1.1}, "O 2p": {"electrons_per_atom": 4.9, "centre_eV": -3.88, "lower_mark_eV": -5.3, "upper_mark_eV": -1.4}, "N 2p": {"electrons_per_atom": 4.1, "centre_eV": -2.48, "lower_mark_eV": -4.6, "upper_mark_eV": -0.7}}, "shares_within_0.3_eV_of_the_valence_band_top_percent": {"N 2p": 68, "Ti 3d": 17, "O 2p": 13, "the rest": 3}, "shares_within_0.3_eV_of_the_conduction_band_bottom_percent": {"Ti 3d": 92, "N 2p": 5, "O 2p": 2, "the rest": 1}, "shares_of_the_highest_filled_state_percent": {"N 2p": 65, "O 2p": 17, "Ti 3d": 15, "the rest": 3}, "shares_of_the_lowest_empty_state_percent": {"Ti 3d": 93, "N 2p": 4, "O 2p": 2, "the rest": 1}}, "structure": {"cell": {"a": 8.136, "b": 8.163, "c": 8.177, "alpha": 109.53, "beta": 109.42, "gamma": 109.27}, "sites": [["Ti", "1a", 0, 0, 0], ["Ti", "1a", 0.007, 0.4925, 0.5024], ["Ti", "1a", 0.0463, 0.6968, 0.242], ["Ti", "1a", 0.2189, 0.1702, 0.4542], ["Ti", "1a", 0.2597, 0.466, 0.221], ["Ti", "1a", 0.2698, 0.9573, 0.7089], ["Ti", "1a", 0.3009, 0.7449, 0.9567], ["Ti", "1a", 0.4666, 0.2081, 0.17], ["Ti", "1a", 0.4909, 0.9091, 0.4094], ["Ti", "1a", 0.5158, 0.423, 0.9139], ["Ti", "1a", 0.546, 0.708, 0.7505], ["Ti", "1a", 0.7171, 0.6672, 0.4666], ["Ti", "1a", 0.7436, 0.9575, 0.1993], ["Ti", "1a", 0.7565, 0.4658, 0.7055], ["Ti", "1a", 0.7944, 0.2534, 0.963], ["Ti", "1a", 0.9708, 0.2167, 0.6641], ["O", "1a", 0.0277, 0.2174, 0.9294], ["O", "1a", 0.2052, 0.9497, 0.9302], ["O", "1a", 0.21, 0.1893, 0.7183], ["O", "1a", 0.4886, 0.4653, 0.1659], ["O", "1a", 0.7127, 0.1809, 0.669], ["O", "1a", 0.7646, 0.9161, 0.4425], ["O", "1a", 0.9794, 0.735, 0.4732], ["O", "1a", 0.9811, 0.906, 0.1947], ["N", "1a", 0.0197, 0.4465, 0.2456], ["N", "1a", 0.0319, 0.4908, 0.7577], ["N", "1a", 0.2434, 0.6803, 0.1578], ["N", "1a", 0.2626, 0.2266, 0.2521], ["N", "1a", 0.2941, 0.7255, 0.6981], ["N", "1a", 0.3057, 0.9678, 0.4843], ["N", "1a", 0.481, 0.6894, 0.4786], ["N", "1a", 0.48, 0.415, 0.6592], ["N", "1a", 0.5209, 0.6822, 0.9855], ["N", "1a", 0.5281, 0.1813, 0.9391], ["N", "1a", 0.5294, 0.0067, 0.2157], ["N", "1a", 0.7147, 0.4118, 0.433], ["N", "1a", 0.7501, 0.9978, 0.9768], ["N", "1a", 0.7953, 0.5084, 0.9831], ["N", "1a", 0.8106, 0.7343, 0.7482], ["N", "1a", 0.9922, 0.2293, 0.4345]], "relaxed_in": "r²SCAN", "starting_structure": "a calculated one from the Materials Project"}, "ground_state": {"method": "r²SCAN", "program": "our DFT code", "energy_above_hull_meV_per_atom": 59, "magnetic_order": "none"}, "run_times": {"this_property": ["Our DFT code, r²SCAN single point with density of states (40 atoms, 4×4×4 k-mesh, 9×9×9 k-mesh for the density of states): 18 min on 16 vCPUs (AMD EPYC)."]}}